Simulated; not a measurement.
{"formula": "C13H13F2IN2", "space_group": "P-1", "property": "relaxed structure and formation energy", "method": {"name": "r²SCAN+rVV10", "program": "dft", "known_error": "On molecular and organic crystals with hydrogen in our tests, none with a Hubbard U, it put 14 formation energies 0.1 eV per atom below their measured enthalpies, and made volumes 5% too small, on average. Its competing phases and elements may have used any of our builds. Put on one zero, their energies agreed within 0.13 meV per atom in nine of ten, but about one magnetic run in fifty ended in another state."}, "notes": ["The values with spin–orbit coupling rest on a further run, with no atom moved. All the others leave it out.", "The hull is built from a list of measured and predicted phases of these elements, in the same method. Most of those were relaxed by a learned potential and then loosely by DFT, which in a few left the potential's cell as it was.", "The formation energy leaves out zero-point energy, which matters with so much hydrogen.", "The cohesive energy is relative to free atoms, and not to free molecules.", "An organic compound can lie far above the hull and still keep, since its bonds change only over high barriers.", "The groups are judged by their atoms' distances, and leave out bonds to metals.", "A label such as C1 counts that element's sites, in the structure's order.", "The formation energy is relative to graphite, H₂ molecules, N₂ molecules, solid I₂ and F₂ molecules.", "Our list of phases has no other structure of this formula, so none was compared.", "In a crystal of molecules, the gap in r²SCAN+rVV10 was typically 35 to 45% narrower than by G₀W₀ in our tests."], "values": {"formation_energy_eV_per_atom": -0.153, "energy_above_hull_meV_per_atom": 290, "cohesive_energy_eV_per_atom": 4.78, "band_gap_eV": 3.38, "gap_is_direct": false, "least_direct_gap_eV": 3.39, "density_g_per_cm3": 1.92, "volume_Å3_per_atom": 10.09, "magnetic_order": "none", "formation_energy_with_spin_orbit_eV_per_atom": -0.153, "band_gap_with_spin_orbit_eV": 3.38, "least_direct_gap_with_spin_orbit_eV": 3.39, "covalent_groups_of_non_metals_per_formula_unit": {"C7H10N2": 1, "C6H3F2I": 1}, "dimensions_of_bonding": 0, "is_polar": false, "nearest_neighbours_Å": {"C–H": 1.08, "C–N": 1.34, "C–F": 1.35, "C–C": 1.38, "C–I": 2.11}, "neighbours": {"C1, C2, C3, C4 and C9": "1 H at 1.08 Å and 2 C at 1.38 to 1.42 Å (C–C–C 117 to 121°)", "C5": "1 N at 1.35 Å and 2 C at 1.41 and 1.42 Å", "C6 and C8": "1 F at 1.35 Å and 2 C at 1.38 to 1.39 Å", "C7": "2 C at 1.39 Å (118° apart) and 1 I at 2.11 Å", "C10 and C11": "1 H at 1.09 Å, 1 N at 1.34 Å and 1 C at 1.38 Å (N–C–C 124 to 125°)", "C12 and C13": "3 H at 1.08 to 1.10 Å and 1 N at 1.45 Å", "H1, H2, H3, H4, H5, H6, H7, H8, H9, H10, H11, H12 and H13": "1 C at 1.08 to 1.10 Å", "N1": "3 C (1 at 1.35 and 2 at 1.45 Å)", "N2": "2 C at 1.34 Å (116° apart)", "I": "1 C at 2.11 Å", "F1 and F2": "1 C at 1.35 Å"}, "lowest_mixture_of_other_formulas": [{"formula": "C", "share_of_atoms": 0.387}, {"formula": "NH4HF2", "space_group": "Pmna", "share_of_atoms": 0.258, "formation_energy_eV_per_atom": -1.183, "structure_is_from": "the Materials Project"}, {"formula": "NH4I", "space_group": "P4/nmm", "share_of_atoms": 0.194, "formation_energy_eV_per_atom": -0.499, "structure_is_from": "the Materials Project"}, {"formula": "CH4", "space_group": "I-43m", "share_of_atoms": 0.161, "formation_energy_eV_per_atom": -0.258, "structure_is_from": "the Materials Project"}], "energy_above_that_mixture_meV_per_atom": 290}, "structure": {"cell": {"a": 7.312, "b": 9.146, "c": 9.838, "alpha": 75.06, "beta": 84.65, "gamma": 80.3}, "sites": [["C", "2i", 0.0041, 0.3747, 0.1948], ["C", "2i", 0.0384, 0.6834, 0.4083], ["C", "2i", 0.032, 0.201, 0.8768], ["C", "2i", 0.0456, 0.1025, 0.2878], ["C", "2i", 0.0743, 0.7562, 0.7306], ["C", "2i", 0.1406, 0.278, 0.6372], ["C", "2i", 0.151, 0.7612, 0.1636], ["C", "2i", 0.1815, 0.7054, 0.3062], ["C", "2i", 0.18, 0.2197, 0.7774], ["C", "2i", 0.188, 0.3581, 0.1466], ["C", "2i", 0.2279, 0.1001, 0.2362], ["C", "2i", 0.3304, 0.8843, 0.6085], ["C", "2i", 0.3729, 0.5999, 0.7054], ["H", "2i", -0.0029, -0.0041, 0.3409], ["H", "2i", 0.0651, 0.6391, 0.5187], ["H", "2i", 0.0599, 0.156, 0.9874], ["H", "2i", 0.0768, 0.5121, 0.826], ["H", "2i", 0.2482, 0.4584, 0.0881], ["H", "2i", 0.2449, 0.9546, 0.5231], ["H", "2i", 0.3207, -0.0083, 0.2508], ["H", "2i", 0.3225, 0.1911, 0.8085], ["H", "2i", 0.3243, 0.5195, 0.6568], ["H", "2i", 0.3416, 0.9533, 0.6826], ["H", "2i", 0.3818, 0.548, 0.8185], ["H", "2i", 0.4683, 0.8517, 0.5642], ["H", "2i", 0.5114, 0.617, 0.661], ["N", "2i", 0.2525, 0.7465, 0.678], ["N", "2i", 0.3022, 0.2242, 0.1662], ["I", "2i", 0.3788, 0.7814, 0.0148], ["F", "2i", 0.2822, 0.2982, 0.5392], ["F", "2i", 0.3562, 0.6724, 0.3498]], "relaxed_in": "r²SCAN+rVV10", "before_relaxation": {"source": "a measured one from the Crystallography Open Database", "space_group": "P-1", "cell": {"a": 7.489, "b": 9.366, "c": 10.032, "alpha": 74.76, "beta": 83.92, "gamma": 80.12}, "sites": [["C", "2i", 0.0064, 0.3739, 0.1951], ["C", "2i", 0.0263, 0.6899, 0.4019], ["C", "2i", 0.0296, 0.2003, 0.8823], ["C", "2i", 0.0455, 0.108, 0.285], ["C", "2i", 0.0722, 0.7537, 0.7311], ["C", "2i", 0.1461, 0.2699, 0.6469], ["C", "2i", 0.1471, 0.7602, 0.1621], ["C", "2i", 0.1697, 0.7069, 0.3021], ["C", "2i", 0.1789, 0.2152, 0.785], ["C", "2i", 0.1856, 0.357, 0.1455], ["C", "2i", 0.224, 0.1048, 0.2328], ["C", "2i", 0.3254, 0.879, 0.6094], ["C", "2i", 0.3672, 0.6007, 0.7031], ["H", "2i", 0.0016, 0.0174, 0.3318], ["H", "2i", 0.0453, 0.6529, 0.4978], ["H", "2i", 0.0486, 0.1633, 0.9781], ["H", "2i", 0.0639, 0.5293, 0.8201], ["H", "2i", 0.2331, 0.4449, 0.0954], ["H", "2i", 0.2489, 0.9407, 0.5357], ["H", "2i", 0.2994, 0.0102, 0.2477], ["H", "2i", 0.2996, 0.1883, 0.8137], ["H", "2i", 0.3252, 0.5342, 0.6563], ["H", "2i", 0.3327, 0.9359, 0.6774], ["H", "2i", 0.3661, 0.555, 0.8029], ["H", "2i", 0.4476, 0.8511, 0.5695], ["H", "2i", 0.491, 0.6169, 0.6675], ["N", "2i", 0.2468, 0.7442, 0.6772], ["N", "2i", 0.2991, 0.2258, 0.1623], ["I", "2i", 0.3754, 0.7773, 0.0183], ["F", "2i", 0.2904, 0.2848, 0.5521], ["F", "2i", 0.3407, 0.6702, 0.3482]]}}, "measured": ["Measured at 110 K: a = 7.489 Å, b = 9.366 Å, c = 10.032 Å, α = 74.76°, β = 83.92° and γ = 80.12° (Crystal Growth & Design, 2009; COD 4511072). The relaxed volume is 6.2% smaller. In the measured cell, the relaxed fractional coordinates put every atom but H within 0.17 Å of its measured place, and every H within 0.27 Å. A measured place of H is often rough, above all where it was found with X-rays, which hardly see H and put it too near the atom that it is bonded to."], "notes_on_the_results": {"notes": ["DFT reaches this structure both by itself and after a learned potential has taken the relaxation's first steps. No distortion of lower symmetry was looked for, except any that an order of spins or orbitals brings, so the crystal may be unstable against one.", "Its volume ends 6% smaller than in the measured structure from which it began. The calculation leaves out thermal and zero-point expansion.", "The strongest bonds, judged by their lengths, form separate C₇H₁₀N₂ and C₆H₃IF₂ groups, and the shortest contact between those is H–H at 2.38 Å. Between atoms other than H it is N–I at 2.80 Å.", "No moments survive from a start with parallel spins.", "The band gap is indirect, from the zone-boundary point k = (0.5, 0, 0) to the zone-boundary point k = (0.5, 0.5, 0.5). The least direct gap lies at the zone-boundary point k = (0.5, 0.5, 0.5). Here k is in the reciprocal axes of the conventional cell."]}, "run_times": {"relaxation_and_ground_state": ["The learned potential PET-MAD, first guess at the structure, which DFT may not use (62 atoms): 1.9 min on 4 vCPUs (AMD EPYC).", "r²SCAN+rVV10 single point, 3 runs (62 atoms): from 4 s (12 k-points) to 13 s (18 k-points, spin-polarised) on 16 vCPUs (AMD EPYC), summing to 27 s.", "r²SCAN+rVV10 relaxation, 4 runs (62 atoms): from 19 s (12 k-points, 7 steps) to 33 s (18 k-points, 15 steps) on 16 vCPUs, summing to 92 s.", "r²SCAN+rVV10 single point with band energies, 2 runs (62 atoms, 18 k-points): 19 s (bands at 76 k-points) and 20 s (bands at 94 k-points) on 16 vCPUs (AMD EPYC).", "r²SCAN+rVV10+SOC single point with band energies (62 atoms, 12 k-points, bands at 13 k-points): 20 s on 16 vCPUs (AMD EPYC).", "Together these used 55 vCPU-minutes."]}}